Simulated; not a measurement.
{"formula": "CuCd2GaS4", "space_group": "Cm", "property": "band gap", "method": {"name": "HSE06, without phonons or spin–orbit coupling, but for the values that name the coupling", "program": "dft", "known_error": "In our tests on 80 compounds of Cu or Ag, HSE06 missed the measured gap by 0.35 eV on average, and was usually too narrow."}, "notes": ["The change that spin–orbit coupling makes to the gap is from HSE06 made self-consistent with it."], "values": {"band_gap_eV": 1.14, "gap_type": "direct", "valence_top_at": "Γ", "conduction_bottom_at": "Γ", "least_direct_gap_eV": 1.14, "band_gap_with_spin_orbit_eV": 1.13, "least_direct_gap_with_spin_orbit_eV": 1.13}, "structure": {"cell": {"a": 14.671, "b": 3.923, "c": 6.804, "beta": 116.66}, "sites": [["Cu", "2a", 0, 0, 0], ["Cd", "2a", 0.2404, 0, 0.8885], ["Cd", "2a", 0.744, 0, 0.4193], ["Ga", "2a", 0.4957, 0, 0.4688], ["S", "2a", 0.045, 0, 0.6993], ["S", "2a", 0.3212, 0, 0.3088], ["S", "2a", 0.5526, 0, 0.2066], ["S", "2a", 0.8247, 0, 0.8229]], "relaxed_in": "r²SCAN", "starting_structure": "a calculated one from the Alexandria database"}, "ground_state": {"method": "r²SCAN", "program": "dft", "energy_above_hull_meV_per_atom": 74, "band_gap_eV": 0.28, "magnetic_order": "none"}, "run_times": {"this_property": ["HSE06 single point, 2 runs (8 atoms): 13 s (48 k-points) and 14 s (80 k-points) on 16 vCPUs (AMD EPYC).", "r²SCAN+SOC single point with band energies (8 atoms, 64 k-points, with a search for the band edges over many further k-points): 14 s on 16 vCPUs (AMD EPYC).", "HSE06+SOC single point (8 atoms, 48 k-points): 77 s on 16 vCPUs (AMD EPYC).", "Together these used 31 vCPU-minutes."]}}